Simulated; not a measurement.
{"formula": "BaAuZn", "space_group": "P-6m2", "property": "relaxed structure and formation energy", "method": {"name": "r²SCAN", "program": "dft", "known_error": "On alloys and other crystals with few anions or none in our tests, it missed measured formation enthalpies by 0.05 eV per atom and volumes by 1.5% on average. Its competing phases and elements may have used any of our builds. Put on one zero, their energies agreed within 0.13 meV per atom in nine of ten, but about one magnetic run in fifty ended in another state."}, "notes": ["A learned potential took the relaxation's first steps, and DFT finished it. No distortion of lower symmetry was looked for, except any that an order of spins or orbitals brings, so the crystal may be unstable against one.", "The values with spin–orbit coupling rest on a further run, with no atom moved. All the others leave it out.", "The hull is built from a list of measured and predicted phases of these elements, in the same method. Most of those were relaxed by a learned potential and then loosely by DFT, which in a few left the potential's cell as it was.", "In our tests the cohesive energies of 22 transition metals missed by 0.4 eV per atom on average, and a compound carries its elements' errors in proportion.", "The states at the Fermi level are averaged over about 0.1 eV.", "The formation energy is relative to bcc Ba, fcc Au and hcp Zn."], "values": {"formation_energy_eV_per_atom": -0.588, "energy_above_hull_meV_per_atom": 1, "cohesive_energy_eV_per_atom": 2.9, "band_gap_eV": 0.0, "states_at_fermi_level_per_eV_per_atom": 0.66, "unenhanced_sommerfeld_coefficient_mJ_per_K2_per_mol_of_atoms": 1.56, "density_g_per_cm3": 7.92, "volume_Å3_per_atom": 27.93, "magnetic_order": "none", "formation_energy_with_spin_orbit_eV_per_atom": -0.595, "band_gap_with_spin_orbit_eV": 0.0, "states_at_fermi_level_with_spin_orbit_per_eV_per_atom": 0.62, "dimensions_of_bonding": 3, "is_polar": false, "nearest_neighbours_Å": {"Au–Zn": 2.67, "Ba–Au": 3.5}, "neighbours": {"Ba": "6 Au at 3.50 Å and 6 Zn at 3.50 Å", "Au": "3 Zn at 2.67 Å and 6 Ba at 3.50 Å", "Zn": "3 Au at 2.67 Å and 6 Ba at 3.50 Å"}, "lowest_mixture_of_other_formulas": [{"formula": "Ba3Au4Zn2", "space_group": "C2/m", "share_of_atoms": 0.429, "formation_energy_eV_per_atom": -0.676, "structure_is_from": "Alexandria"}, {"formula": "BaAu", "space_group": "Pnma", "share_of_atoms": 0.286, "formation_energy_eV_per_atom": -0.789, "structure_is_from": "the Materials Project"}, {"formula": "BaZn5", "space_group": "Cmcm", "share_of_atoms": 0.286, "formation_energy_eV_per_atom": -0.26, "structure_is_from": "the Materials Project"}], "energy_above_that_mixture_meV_per_atom": 1}, "structure": {"cell": {"a": 4.619, "c": 4.535}, "sites": [["Ba", "1a", 0, 0, 0], ["Au", "1d", "1/3", "2/3", 0.5], ["Zn", "1f", "2/3", "1/3", 0.5]], "relaxed_in": "r²SCAN", "before_relaxation": {"source": "a calculated one from the Alexandria database", "space_group": "P-6m2", "cell": {"a": 4.704, "c": 4.501}, "sites": [["Ba", "1a", 0, 0, 0], ["Au", "1d", "1/3", "2/3", 0.5], ["Zn", "1f", "2/3", "1/3", 0.5]]}}, "notes_on_the_results": {"notes": ["Another structure of this formula, one from OQMD in space group P6_3/mmc, is level with the crystal, and has nearly the same volume.", "No lower state came from starting with parallel or opposed spins. The first, coarse run had moments, which died in the relaxation."]}, "run_times": {"relaxation_and_ground_state": ["The learned potential PET-MAD, first guess at the structure, which DFT may not use (3 atoms): 17 s on 4 vCPUs (AMD EPYC).", "r²SCAN single point, 8 runs: from 8 s (3 atoms, 5×5×5 k-mesh, spin-polarised) to 39 s (6 atoms, 256 k-points, spin-polarised, light settings) on 4 vCPUs (Intel Xeon), summing to 2.2 min.", "r²SCAN relaxation (3 atoms, 8×8×8 k-mesh, spin-polarised, 4 steps): 30 s on 4 vCPUs (Intel Xeon).", "r²SCAN relaxation (3 atoms, 15×15×15 k-mesh, 5 steps): 16 s on 16 vCPUs (Intel Xeon).", "r²SCAN single point with band energies (3 atoms, 9×9×9 k-mesh, bands at 210 k-points): 14 s on 4 vCPUs (Intel Xeon).", "r²SCAN single point with density of states (3 atoms, 1,911 k-points): 27 s on 4 vCPUs (Intel Xeon).", "r²SCAN+SOC single point with density of states (3 atoms, 1,911 k-points): 31 s on 16 vCPUs (Intel Xeon).", "Together these used 27 vCPU-minutes."]}}